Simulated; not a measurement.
{"formula": "MgIr3", "space_group": "Imm2", "property": "electric field gradients and quadrupole couplings", "method": {"name": "r²SCAN", "program": "dft", "known_error": "These runs use's own PAW data, which differ from the ground state's."}, "notes": ["The gradients are for atoms at rest. Vzz is the tensor's principal value of largest size. A coupling is the size of eQVzz/h, for the isotope's tabulated quadrupole moment Q (Stone, IAEA, INDC(NDS)-0833, 2021). A site's number counts its element's sites in the structure's order.", "Spin–orbit coupling is left out, which can move the gradients at and beside Ir. In our tests it moved some heavy elements' by next to nothing, and Bi's in Bi₂Se₃ by over half."], "caution": "Some of these results are doubtful; see the notes after them.", "values": {"sites": {"Mg": {"Vzz_1e21_V_per_m2": 1.77, "asymmetry": 0.3, "isotope": "25Mg", "quadrupole_coupling_size_MHz": 8.52, "highest_NQR_line_MHz": 2.51}, "Ir1": {"Vzz_1e21_V_per_m2": -8.2, "asymmetry": 0.23, "Vzz_axis": "along b", "isotope": "191Ir", "quadrupole_coupling_size_MHz": 162, "highest_NQR_line_MHz": 81.6}, "Ir2": {"Vzz_1e21_V_per_m2": -5.42, "asymmetry": 0.15, "Vzz_axis": "at 78° to its shortest bond (to Mg)", "isotope": "191Ir", "quadrupole_coupling_size_MHz": 107, "highest_NQR_line_MHz": 53.7}}}, "structure": {"cell": {"a": 2.748, "b": 8.797, "c": 4.761}, "sites": [["Mg", "2a", 0, 0, 0], ["Ir", "2b", 0, 0.5, 0.0154], ["Ir", "4d", 0, 0.2444, 0.3267]], "relaxed_in": "r²SCAN", "starting_structure": "a calculated one, made by putting other elements into a structure from the Materials Project or the Crystallography Open Database and relaxing it with the learned potential PET-OMat"}, "ground_state": {"method": "r²SCAN", "program": "dft", "energy_above_hull_meV_per_atom": 0, "magnetic_order": "none"}, "notes_on_the_results": {"notes": ["By Löwdin's projections in the DFT code, Ir1's d orbitals hold 8.10 electrons, and dxy + dx²−y² − (dxz + dyz)/2 − dz² is +0.25, with z along the axis of Vzz; Ir2's d orbitals hold 8.05 electrons, and dxy + dx²−y² − (dxz + dyz)/2 − dz² is +0.16, with z along the axis of Vzz. These counts move charge from anions to cations, so they compare only between sites with like neighbours, and to about 0.03 electron. A positive imbalance makes Vzz more positive, but uneven p orbitals, which aren't counted, often outweigh it.", "The gradient at Ir1 and Ir2 is less sure than the known error says.", "At Mg, a coarser mesh of k-points may change the gradient by up to a quarter, or by 0.04 × 10²¹ V/m² where it is small."]}, "run_times": {"this_property": ["r²SCAN single point with electric field gradients (4 atoms, 18,432 k-points): 6.0 min on 4 vCPUs (Intel Xeon).", "r²SCAN single point with electric field gradients on a coarser k-mesh as a check (4 atoms, 7,680 k-points): 67 s on 4 vCPUs (Intel Xeon).", "r²SCAN single point (4 atoms, 3,645 k-points): 43 s on 4 vCPUs (AMD EPYC).", "Together these used 31 vCPU-minutes."]}}